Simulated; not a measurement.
{"formula": "CuScZrS4", "space_group": "Imma", "property": "Seebeck coefficient against doping and temperature", "of": {"carriers": "electrons"}, "method": {"name": "Boltzmann equation at a constant relaxation time, on r²SCAN's bands with spin–orbit coupling", "program": "The DFT code and BoltzTraP2 26.3.1", "known_error": "In our tests on six undoped semimetals at 300 K, it had the wrong sign in four, and missed the measured coefficients by 9 to 177 μV/K. In later tests with the DFT code on ScAs and WSi₂, whose bands overlap by over 1 eV, it had the right signs, and missed their small coefficients by up to 7 μV/K. In our tests on 18 doped crystals with gaps under 1 eV in r²SCAN, it missed 76 measured coefficients by 24 μV/K in the median, and nine in ten by under 100."}, "notes": ["BoltzTraP2 interpolated the bands from 175 k-points that symmetry leaves distinct, and misses further points near the edges by about 2 meV.", "The undoped values hang on the gap, and the coefficient above all on the assumption that electrons and holes have the same relaxation time.", "Each mass is that of one parabolic band with as many electrons and the same conductivity or Seebeck coefficient. Those are of the electrons alone, and count the undoped crystal's own among them.", "The values without an axis are for grains of all orientations side by side.", "While one sign of carrier conducts, the coefficient depends on how the relaxation time changes with energy, and not on its length. The second set of values has scattering in proportion to the density of states, which in doped crystals missed measurements by more, nearly always falling short, and sometimes had the wrong sign.", "Doping only moves the Fermi level in the static crystal's bands, which is crude at 10²¹ per cm³. Phonon drag and polarons are left out, and whether the crystal can be so doped or so heated isn't calculated.", "The remaining notes are on the crystal's structure and ground state.", "r²SCAN puts Cu's and Ag's filled d levels too high, so such a compound's gap is typically 0.6 to 1.1 eV too narrow, and can close."], "caution": "Some of these results are doubtful; see the notes after them.", "structure": {"cell": {"a": 7.38, "b": 7.361, "c": 10.428}, "sites": [["Cu", "4e", 0, 0.25, 0.6207], ["Sc", "4a", 0, 0, 0], ["Zr", "4c", 0.25, 0.25, 0.25], ["S", "8h", 0, 0.0054, 0.2487], ["S", "8i", 0.2435, 0.25, 0.0048]], "relaxed_in": "r²SCAN", "starting_structure": "a calculated one from the Alexandria database"}, "values": {"net_doping_per_cm3": [1e+18, 1e+19, 1e+20, 1e+21], "seebeck_coefficient_microvolt_per_K": {"300 K": [-132, -114, -43, null], "600 K": [-31, -92, -90, null], "900 K": [-16, -42, -126, null]}, "seebeck_coefficient_with_scattering_by_density_of_states_microvolt_per_K": {"300 K": [-135, -47, -6, null], "600 K": [-100, -83, -16, null], "900 K": [-81, -77, -33, null]}, "seebeck_coefficient_by_axis_microvolt_per_K": {"a": {"300 K": [-78, -125, -52, null], "600 K": [3, -81, -107, null], "900 K": [-10, -41, -151, null]}, "b": {"300 K": [-164, -114, -42, null], "600 K": [-66, -111, -87, null], "900 K": [-46, -67, -121, null]}, "c": {"300 K": [-130, -108, -36, null], "600 K": [-15, -77, -75, null], "900 K": [17, -9, -102, null]}}, "conductivity_over_relaxation_time_1e18_per_ohm_m_s": {"300 K": [0.26, 1.1, 6.6, null], "600 K": [1.3, 1.5, 6.2, null], "900 K": [3.0, 3.1, 6.1, null]}, "conductivity_over_relaxation_time_by_axis_1e18_per_ohm_m_s": {"a": {"300 K": [0.18, 0.76, 5.7, null], "600 K": [1.1, 1.2, 5.6, null], "900 K": [2.7, 2.8, 5.7, null]}, "b": {"300 K": [0.34, 1.5, 8.5, null], "600 K": [1.6, 2.0, 8.0, null], "900 K": [3.6, 3.8, 7.7, null]}, "c": {"300 K": [0.27, 1.1, 5.5, null], "600 K": [1.2, 1.5, 5.1, null], "900 K": [2.7, 2.8, 4.9, null]}}, "undoped_seebeck_coefficient_microvolt_per_K": {"300 K": -69, "600 K": -22, "900 K": -13}, "undoped_seebeck_coefficient_with_scattering_by_density_of_states_microvolt_per_K": {"300 K": -156, "600 K": -102, "900 K": -82}, "undoped_seebeck_coefficient_by_axis_microvolt_per_K": {"a": {"300 K": 23, "600 K": 14, "900 K": -7}, "b": {"300 K": -126, "600 K": -59, "900 K": -43}, "c": {"300 K": -71, "600 K": -6, "900 K": 20}}, "undoped_conductivity_over_relaxation_time_1e18_per_ohm_m_s": {"300 K": 0.21, "600 K": 1.3, "900 K": 3.0}, "undoped_conductivity_over_relaxation_time_by_axis_1e18_per_ohm_m_s": {"a": {"300 K": 0.16, "600 K": 1.0, "900 K": 2.7}, "b": {"300 K": 0.26, "600 K": 1.5, "900 K": 3.6}, "c": {"300 K": 0.21, "600 K": 1.2, "900 K": 2.7}}, "undoped_carriers_of_each_sign_per_cm3": {"300 K": 1.1e+18, "600 K": 9.8e+18, "900 K": 3e+19}, "fermi_level_above_the_conduction_band_bottom_eV": {"300 K": [0.01, 0.08, 0.27, null], "600 K": [0.04, 0.07, 0.25, null], "900 K": [0.08, 0.09, 0.22, null]}, "conductivity_mass_in_electron_masses": {"300 K": [0.21, 0.26, 0.43, null], "600 K": [0.31, 0.32, 0.45, null], "900 K": [0.41, 0.41, 0.5, null]}, "seebeck_mass_in_electron_masses": {"300 K": [0.17, 0.2, 0.31, null], "600 K": [0.23, 0.24, 0.34, null], "900 K": [0.32, 0.33, 0.42, null]}, "highest_power_factor_over_relaxation_time_1e10_W_per_m_K2_s": {"300 K": 3.3, "600 K": 14, "900 K": 31}, "doping_at_that_power_factor_per_cm3": {"300 K": 5e+20, "600 K": 5e+20, "900 K": 7e+20}, "seebeck_coefficient_at_that_power_factor_microvolt_per_K": {"300 K": -40, "600 K": -79, "900 K": -110}, "with_a_coefficient_of_at_least_100_microvolt_per_K": {"highest_power_factor_over_relaxation_time_1e10_W_per_m_K2_s": {"300 K": 1.5, "600 K": 4.7}, "doping_at_that_power_factor_per_cm3": {"300 K": 1e+19, "600 K": 7e+19}, "seebeck_coefficient_at_that_power_factor_microvolt_per_K": {"300 K": -101, "600 K": -100}}, "gap_of_these_bands_eV": 0.08}, "ground_state": {"method": "r²SCAN", "program": "dft", "energy_above_hull_meV_per_atom": 0, "magnetic_order": "none"}, "notes_on_the_results": {"notes": ["The undoped crystal's own electrons and holes change the coefficient by 10 μV/K or more up to 10¹⁸ per cm³ at 300 K, up to 10¹⁹ at 600 K and up to 10²⁰ at 900 K, and the second set's often at heavier doping and lower temperature too. Those values hang on the gap, and on giving electrons and holes the same relaxation time. r²SCAN usually makes a gap too narrow. HSE06 gives these bands a gap of 0.74 eV.", "The bands have a gap of 0.08 eV, against a gap of 0.08 eV without spin–orbit coupling. A narrow gap or an overlap can change much with the method, and these results with it.", "Within 0.3 eV of their bottom, the conduction bands have minima at Γ (one valley).", "A null Seebeck coefficient at one doping is where the Fermi level would lie over 0.5 eV beyond the gap, which wasn't calculated.", "The highest power factor is sought among the dopings of 10¹⁷ to 10²¹ per cm³ that give the coefficient the carriers' own sign, and leave the Fermi level within 0.5 eV of the gap. At 300, 600 and 900 K it is still rising at one of those limits. At 300 and 600 K its coefficient is under 100 μV/K in size, so the carriers' own conduction of heat would leave a poor thermoelectric."]}, "run_times": {"this_property": ["r²SCAN+SOC single point with band energies, 4 runs (14 atoms, 192 k-points): from 32 s (bands at 18 k-points) to 56 s (bands at 75 k-points) on 16 vCPUs, summing to 2.8 min.", "BoltzTraP2, band interpolation and Boltzmann transport (14 atoms, 10 bands, 175 irreducible k-points): 8 s on 4 vCPUs (AMD EPYC).", "BoltzTraP2, band interpolation and search for valleys (14 atoms, 10 bands, 175 irreducible k-points): 5 s on 4 vCPUs (AMD EPYC).", "Together these used 46 vCPU-minutes."]}}